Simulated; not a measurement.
{"formula": "Pr2AuP2O", "space_group": "C2/m", "property": "Bader charges", "method": {"name": "r²SCAN, with Bader's analysis of the density", "program": "our DFT code", "known_error": "In our tests on ten compounds of lanthanides with 4f in the core, our DFT code's charge on the lanthanide was 0.03 to 0.08 e higher than VASP's, and no other element's differed by more."}, "notes": ["Sites are numbered by element in the order of the structure's list, and are given only where an element's atoms differ by 0.05 e or more.", "A Bader charge is not an oxidation state: in a salt it's usually smaller, and in an alloy it also counts how the atoms share the space.", "Our own script averages the atoms' charges, and gives any maximum of the density on a bond between two like atoms of a non-metal or metalloid to those atoms.", "Electrons between the atoms, as in an electride, count as an atom's unless the density has a maximum there.", "The values leave out spin–orbit coupling.", "The remaining notes are on the crystal's structure and ground state.", "Pr is calculated as trivalent, with its 4f electrons held in the core, so their moment and levels are left out. Its PAW file is pslibrary's, regenerated with an added f projector that was set by agreement with VASP.", "The ground state's values with spin–orbit coupling are our DFT code's without it, plus the changes that VASP finds in r²SCAN, since our DFT code can't add it with our PAW files that hold 4f electrons in the core."], "caution": "The crystal's structure or ground state is in some doubt; see the notes after the results.", "values": {"mean_charges_e": {"Pr": 1.91, "Au": -0.54, "P": -0.95, "O": -1.39}, "charges_of_unlike_sites_e": {"Pr1": 2.01, "Pr2": 1.81, "P1": -0.98, "P2": -0.91}, "mean_basin_volumes_Å3": {"Pr": 19.0, "Au": 24.3, "P": 23.8, "O": 14.0}}, "structure": {"cell": {"a": 15.418, "b": 4.249, "c": 10.003, "beta": 130.92}, "sites": [["Pr", "4i", 0.1319, 0, 0.3118], ["Pr", "4i", 0.1743, 0, 0.7326], ["Au", "4i", 0.4128, 0, 0.1257], ["P", "4i", 0.1451, 0, 0.0245], ["P", "4i", 0.452, 0, 0.5473], ["O", "4i", 0.2789, 0, 0.631]], "relaxed_in": "r²SCAN", "starting_structure": "a measured one from the Crystallography Open Database"}, "ground_state": {"method": "r²SCAN", "program": "our DFT code", "energy_above_hull_meV_per_atom": 0, "magnetic_order_without_4f_moments": "none"}, "notes_on_the_results": {"notes": ["The remaining notes are on the crystal's structure and ground state.", "The ground state's bands, in r²SCAN, touch or overlap only slightly, and that functional can close a real gap."]}, "run_times": {"this_property": ["Our DFT code, r²SCAN single point with Bader charges (12 atoms, 375 k-points): 16 s on 16 vCPUs (AMD EPYC)."]}}